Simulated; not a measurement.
{"formula": "Fr2AgCmCl6", "space_group": "Fm-3m", "property": "refractive index and optical absorption", "method": {"name": "r²SCAN+rVV10 by independent particles, moved to HSE06's gap, without excitons, local fields, phonons or spin–orbit coupling", "program": "dft", "known_error": "We have no test on magnets, and in our tests on 54 other crystals with direct gaps over 1.2 eV, it missed the refractive index measured below the gap by 3% on average."}, "notes": ["In a magnet one shift for all transitions is crude, and those within an ion's own shell, which colour many such crystals, are missing. If p, d or f levels of Cm form a band edge, spin–orbit coupling mixes them, which can brighten a weak or forbidden transition, though not one that parity forbids. r²SCAN+rVV10 misplaces the f levels of Cm, so the transitions from or to them are unreliable.", "Spin–orbit coupling, which is left out, narrows the band gap by an estimated 0.18 eV, and may move the onsets by as much.", "The onsets share the error of HSE06's gap. We have no test on such magnets, and in our tests on four magnetic dioxides of actinides HSE06 missed the measured gap by 0.3 eV on average.", "The remaining notes are on the crystal's structure and ground state.", "Nearly all the compounds of Cm and Fr from which the hull is built are copies of like elements' compounds, so a missing competing phase is likelier than usual.", "The gap of a halide in r²SCAN+rVV10 is typically 25 to 35% too narrow, by our tests.", "With spin–orbit coupling a gap in r²SCAN+rVV10 is usually too narrow, so it needn't be nearer the real one than the gap without.", "r²SCAN+rVV10 can choose the wrong magnetic order, or give one to a crystal that really has none."], "caution": "The crystal's structure or ground state is in some doubt; see the notes after the results.", "structure": {"cell": {"a": 10.779}, "sites": [["Fr", "8c", 0.25, 0.25, 0.25], ["Ag", "4a", 0, 0, 0], ["Cm", "4b", 0.5, 0.5, 0.5], ["Cl", "24e", 0.2509, 0, 0]], "relaxed_in": "r²SCAN+rVV10", "starting_structure": "a guess, made by putting other elements into another crystal's structure, with its cell estimated from like compounds, by learned potentials and a fit to DFT's volumes"}, "values": {"refractive_index_at_long_wavelengths": 1.74, "electronic_permittivity": 3.03, "refractive_index_at_589_nm": 1.76, "abbe_number": 49, "onset_of_direct_absorption_at_1_per_μm_eV": 5.74, "onset_above_band_gap_eV": 1.06, "onset_of_direct_absorption_at_10_per_μm_eV": 6.01, "direct_absorption_at_589_nm_per_μm": 0, "efficiency_of_an_ideal_solar_cell_0.5_μm_thick_by_direct_absorption_percent": 0.0}, "ground_state": {"method": "r²SCAN+rVV10", "program": "dft", "energy_above_hull_meV_per_atom": 0, "magnetic_order": "ferromagnetic", "kind_of_order_is_decided_in_this_method": false}, "notes_on_the_results": {"notes": ["Every transition is moved up by 2.00 eV, which makes the least direct gap 5.40 eV, as in HSE06. The band gap in HSE06 is 4.67 eV, and without phonons nothing is absorbed between the two.", "The transition across r²SCAN+rVV10's least direct gap, at L, is forbidden or nearly so: its Kane energy 2|p|²/m is under 0.01 eV. The first transition at that point whose mean Kane energy is 1 eV or more lies 2.04 eV higher.", "Direct absorption that is under 1 per μm, but can still matter in a thick piece, begins at the least direct gap of 5.40 eV.", "Up to 12 eV, the mean ε₂, smoothed by 0.1 eV, has peaks of 0.50 at 6.0 eV, 3.1 at 7.9 eV and 3.9 at 10.5 eV.", "The remaining notes are on the crystal's structure and ground state.", "The magnetic order is undecided, since the lowest states are too close to rank with confidence. The spins lie 7.6 Å or more apart and hardly couple, so they would be paramagnetic at all but the lowest temperatures."]}, "run_times": {"this_property": ["HSE06 single point with band energies (10 atoms, 16 k-points, bands at 2 k-points, spin-polarised): 2.4 min on 16 vCPUs (Intel Xeon).", "r²SCAN+rVV10 single point with independent-particle optics, 2 runs (10 atoms, 128 k-points, spin-polarised): 44 s (1 k-point for the optics, 35 empty bands) and 5.2 min (67 empty bands, k·p interpolation between the k-points) on 4 vCPUs (AMD EPYC).", "Together these used 62 vCPU-minutes."]}}